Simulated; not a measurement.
{"formula": "Na4Zr2Si3O12", "space_group": "R-3c", "property": "spontaneous polarisation and its reversal", "method": {"name": "the symmetry of the structure as r²SCAN relaxed it, within 0.03 Å", "program": "dft", "known_error": "A shallow polar well can be lost in this method, as that of SbSI, a real ferroelectric, was in our tests."}, "notes": ["The remaining notes are on the crystal's structure and ground state.", "A measured crystal that otherwise matches it is reported with a distortion to a lower symmetry, which the calculated one lacks.", "The gap in r²SCAN is typically 20 to 30% too narrow, by our tests."], "structure": {"cell": {"a": 9.225, "c": 21.987}, "sites": [["Na", "6b", 0, 0, 0], ["Na", "18e", 0.3675, 0, 0.25], ["Zr", "12c", 0, 0, 0.146], ["Si", "18e", 0.7022, 0, 0.25], ["O", "36f", 0.012, 0.2003, 0.6902], ["O", "36f", 0.0176, 0.1844, 0.417]], "relaxed_in": "r²SCAN", "starting_structure": "a measured one from the Crystallography Open Database"}, "values": {"spontaneous_polarisation_μC_per_cm2": 0}, "ground_state": {"method": "r²SCAN", "program": "dft", "energy_above_hull_meV_per_atom": 2, "magnetic_order": "none"}, "notes_on_the_results": {"notes": ["The polar starting structure relaxes into one that isn't polar, and so has nothing to reverse.", "The remaining notes are on the crystal's structure and ground state.", "The crystal's relaxation began in space group R3c with 42 atoms in the primitive cell, and ended within 0.03 Å of the higher symmetry of space group R-3c."]}}